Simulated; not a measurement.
{"formula": "BeAlSiO4(OH)", "space_group": "P2_1/c", "property": "relaxed structure and ground state", "method": {"name": "revPBE", "program": "dft", "in_general": "The crystal is relaxed with density functional theory in a plane-wave PAW code, using revPBE, a GGA functional, with spin. DFT starts from a learned potential's guess (PET-MAD or PET-OMat) where that lies near the starting structure, and from the starting structure too where the guess goes far. A few collinear magnetic orders are tried wherever a moment survives, and the relaxation keeps the starting symmetry unless such an order lowers it. All this is at 0 K, for perfectly ordered crystals, without zero-point energy, spin–orbit coupling, a Hubbard U or long-range dispersion forces."}, "structure": {"cell": {"a": 4.713, "b": 14.597, "c": 4.857, "beta": 100.46}, "sites": [["Be", "4e", 0.0441, 0.1988, 0.3255], ["Al", "4e", 0.4571, 0.5552, 0.2497], ["H", "4e", 0.5101, 0.2027, 0.4737], ["Si", "4e", 0.0369, 0.6005, 0.6769], ["O", "4e", 0.0224, 0.6998, 0.8429], ["O", "4e", 0.1525, 0.6239, 0.381], ["O", "4e", 0.2652, 0.5337, 0.8821], ["O", "4e", 0.2859, 0.0522, 0.9001], ["O", "4e", 0.3769, 0.1673, 0.3384]], "relaxed_in": "revPBE", "starting_structure": "a measured one from the Crystallography Open Database", "before_relaxation": {"space_group": "P2_1/c", "cell": {"a": 4.634, "b": 14.322, "c": 4.78, "beta": 100.31}, "sites": [["Be", "4e", 0.0429, 0.1994, 0.3259], ["Al", "4e", 0.4571, 0.5553, 0.2488], ["H", "4e", 0.489, 0.198, 0.437], ["Si", "4e", 0.0364, 0.6003, 0.6775], ["O", "4e", 0.0248, 0.6998, 0.8431], ["O", "4e", 0.1521, 0.623, 0.38], ["O", "4e", 0.263, 0.5324, 0.8818], ["O", "4e", 0.2887, 0.0531, 0.8994], ["O", "4e", 0.3794, 0.168, 0.3404]]}}, "values": {"volume_Å3_per_atom": 9.13, "density_g_per_cm3": 2.93, "formation_energy_eV_per_atom": -2.389, "band_gap_eV": 5.4, "least_direct_gap_eV": 5.53, "magnetic_order": "none"}, "measured": ["Measured at an unlisted temperature: a = 4.634 Å, b = 14.322 Å, c = 4.780 Å and β = 100.31° (Hazen et al., American Mineralogist 71, 977, 1986; COD 9001014). The relaxed volume is 5.3% larger. In the measured cell, the relaxed fractional coordinates put every atom but H within 0.03 Å of its measured place, and every H within 0.20 Å. A measured place of H is often rough, above all where it was found with X-rays, which hardly see H and put it too near the atom that it is bonded to."], "notes_on_the_results": {"notes": ["Relaxed BeAlSiO₄(OH): space group P2_1/c, 36 atoms in the primitive cell, 9.13 Å³ per atom, 2.93 g/cm³", "Neighbours: Be has 4 O at 1.63 to 1.70 Å [BeO₄ tetrahedron, angles 105 to 114°]. Al has 6 O at 1.88 to 2.03 Å [AlO₆ octahedron, angles 80 to 99°]. H has 1 O at 0.97 Å, and faces 1 O at 2.22 Å (O–H···O 137°). Si has 4 O (1 at 1.65, 2 at 1.66 and 1 at 1.67 Å) [SiO₄ tetrahedron]. O1 has 1 Si at 1.67 Å and 2 Be at 1.69 and 1.70 Å. O2 has 1 Be at 1.65 Å, 1 Si at 1.66 Å and 1 Al at 1.95 Å. O3 and O4 have 1 Si at 1.65 to 1.66 Å and 2 Al at 1.88 to 2.03 Å. O5 has 1 H at 0.97 Å, 1 Be at 1.63 Å and 1 Al at 1.90 Å. The shortest Be–Si distance is 2.80 Å, Be–Be 2.85 Å, Al–Al 2.88 Å, Be–Al 3.13 Å, Al–Si 3.18 Å and Si–Si 3.39 Å.", "DFT ends in this structure both from the starting structure and from a learned potential's guess.", "Formation energy: −2.389 eV per atom, from hcp Be (space group P6_3/mmc), fcc Al (space group Fm-3m), H₂ molecules, Si (space group Fd-3m) and O₂ molecules.", "Magnetism: no moments survive from a start with parallel spins.", "Band gap (revPBE): 5.40 eV, indirect, from the zone-boundary point k = (0, 0, 0.5) to Γ. The least direct gap is 5.53 eV, at Γ. Here k is in the reciprocal axes of the conventional cell."]}, "run_times": {"this_calculation": ["The learned potential PET-MAD, first guess at the structure, which DFT may not use (36 atoms): 20 s on 4 vCPUs (AMD EPYC).", "revPBE single point, 2 runs (36 atoms, 30 k-points, spin-polarised): 29 s each on 4 vCPUs (Intel Xeon).", "revPBE single point (36 atoms, 120 k-points): 10 s on 16 vCPUs (AMD EPYC).", "revPBE relaxation, 2 runs (36 atoms, 7 steps): 8 s (24 k-points) and 17 s (30 k-points) on 16 vCPUs (Intel Xeon).", "revPBE single point with band energies (36 atoms, 30 k-points, bands at 82 k-points): 8 s on 16 vCPUs (AMD EPYC).", "revPBE single point with band energies (36 atoms, 30 k-points, bands at 20 k-points): 16 s on 4 vCPUs (Intel Xeon).", "Together these used 18 vCPU-minutes."]}}